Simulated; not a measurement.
{"formula": "Sm3FeGaS7", "space_group": "P6_3", "property": "altermagnetism and spin splitting", "method": {"name": "r²SCAN", "program": "our DFT code", "known_error": "Its classing of a given order agreed with a second analysis for all 137 antiferromagnets in our tests, and r²SCAN overstated the largest splitting by 40% in the one metal that we set against photoemission (Yang et al., arXiv:2405.12575)."}, "notes": ["These values belong to the calculated collinear order, which may well not be the real one, and another order would have others.", "A mean splitting is over a k-mesh with points where symmetry allows no splitting, which in our tests made it typically 5% too low, and can hide most of a small one.", "The class leaves out the moments of the 4f electrons that are held in the core, and so holds only while those have no order of their own.", "The remaining notes are on the crystal's structure and ground state.", "Sm is calculated as trivalent, with its 4f electrons held in the core, so their moment and levels are left out. Its PAW file is pslibrary's, regenerated with an added f projector that was set by agreement with VASP.", "Sm's empty 4f level may really lie below the conduction band, and narrow the gap.", "r²SCAN can choose the wrong magnetic order, or give one to a crystal that really has none."], "caution": "The crystal's structure or ground state is in some doubt; see the notes after the results.", "structure": {"cell": {"a": 9.796, "c": 6.172}, "sites": [["Sm", "6c", 0.1539, 0.3767, 0], ["Fe", "2a", 0, 0, 0.1801], ["Ga", "2b", "1/3", "2/3", 0.5766], ["S", "2b", "1/3", "2/3", 0.2131], ["S", "6c", 0.091, 0.5696, 0.7285], ["S", "6c", 0.0993, 0.2348, 0.4204]], "relaxed_in": "r²SCAN", "starting_structure": "a measured one from the Crystallography Open Database"}, "values": {"is_altermagnet_without_4f_moments": true, "largest_spin_moment_within_a_sphere_without_4f_moments_μB": 3.34, "wave_type": "d", "mean_splitting_in_the_top_1_eV_of_filled_states_eV": 0.017, "mean_splitting_in_the_bottom_1_eV_of_empty_states_eV": 0.008, "largest_splitting_in_those_filled_states_eV": 0.1, "is_clearly_below_other_sorts_of_order": false, "best_other_order_less_best_altermagnet_meV_per_magnetic_atom": 0.0}, "ground_state": {"method": "r²SCAN", "program": "our DFT code", "energy_above_hull_meV_per_atom": 3, "magnetic_order_without_4f_moments": "antiferromagnetic"}, "notes_on_the_results": {"notes": ["In the calculated order, spins are opposed in all of the Fe–Fe pairs at 3.09 Å. The real crystal's pattern can be another.", "It is an altermagnet, of d-wave type. No translation or inversion takes one spin's atoms to the other's, but a twofold screw rotation does. So the two spins' bands are split, with a sign that changes across two surfaces through Γ. Of the orders that were searched, the best that isn't an altermagnet lies within 1 meV per Fe of it, which is too close to rank. The two oppose about the same shares of the near pairs of spins, so a list of orders by those shares may show them as one. An order that alternates from cell to cell is no altermagnet. For each of the 7 distinct ways to double the cell, the one that is most like this order was also run, with no atom moved from this order's own relaxed structure. The lowest of those, which alternates across the (100) planes, lies within 1 meV per Fe of it, which is too close to rank. The energy that is given for the best other order counts the lowest of the doubled cells too.", "The splittings leave out spin–orbit coupling, and are between each band and the same band of the other spin at its k-point. The largest splitting found in the top 1 eV of the filled states is 0.10 eV, between −0.98 and −0.88 eV from the valence top, at a point near k = (0.25, 0.17, 0.2). Bands are paired in order of energy, which understates a splitting where they cross. Here k is in the reciprocal axes of the conventional cell.", "The remaining notes are on the crystal's structure and ground state.", "A distortion to a lower symmetry strains the crystal by up to 0.5% and shifts atoms by up to 0.04 Å, which is averaged out in the structure that is given.", "Without a U, the gap in r²SCAN of a compound with moments on an open d shell can be several times too narrow."]}, "run_times": {"this_property": ["Our DFT code, r²SCAN single point, 8 runs (spin-polarised): from 59 s (24 atoms, 64 k-points) to 5.3 min (48 atoms, 32 k-points) on 16 vCPUs (AMD EPYC), summing to 22 min."]}}